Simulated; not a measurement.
{"material": "amorphous In₆₀Sn₄₀ oxide", "family": "amorphous oxide semiconductors", "design": {"base": "In", "second": "Sn", "second_percent": 40, "third": null, "third_percent": 0, "fourth": null, "fourth_percent": 0}, "nominal_atomic_percent": {"In": 22.22, "O": 62.96, "Sn": 14.81}, "method": "One cell of this glass, which learned potentials quenched from the melt and DFT then relaxed. One cell's values scatter about the glass's. Springs kept the hot anions from pairing. So fast a quench leaves more disorder than a real glass has, and the composition may really crystallise or unmix. VASP then calculated the cells in r²SCAN+rVV10 at one k-point, without spin. A cell counts as relaxed if no force is over 0.15 eV/Å. A learned potential proposes how the ions follow a strain or a field, and directions in which it slides are pinned. That can leave one cell's modulus a fifth too high. The moduli are Voigt's averages, an upper bound. Neighbours are counted within 1.32 times the cation's usual distance to its three nearest anions, and their means are over the cations. The mean bond length averages each kind of bond's median. The formation energy is from the elements' crystals and molecules, whose runs had their own cutoff and k-meshes, with no correction. The electrons' responses are plain r²SCAN's. The spectrum is of independent electrons on a finer mesh, with the empty bands raised by HSE06's shift. Tauc's line is fitted where α is 30,000 to 200,000 per cm, and no gap is given where it ends well below the cells' lowest transitions. The index is at 633 nm, from ε∞ in a finite field, with that spectrum's dispersion.", "check_against_measurements": {"summary": "Against measurements on dense films and bulk glasses of oxides and oxynitrides, this method's mean error, and its root-mean-square error in a change, were: density 1% low and 5% (45 cases); Young's modulus 18% low and 21% (29 cases); index 1% high and 3% (34 cases); dielectric constant κ 3% low and 37% (76 cases); Tauc gap 13% low and 23% (31 cases, and 1 with no value). Over amorphous materials of all sorts, they were 1% high and 2% for 50 bond lengths, and 1% high and 13% for 53 coordination numbers. No formation energy or thermal conductivity was compared.", "properties": {"density": {"bar": "met", "least_change_taken_as_resolved": "12%"}, "Young's modulus": {"bar": "missed, with an error in a change of 21% (23% among films), against a bar of 11% and 64% for predicting no change", "least_change_taken_as_resolved": "26%"}, "refractive index": {"bar": "missed, with an error in a change of 4.1% among films, against a bar of 3.5% and 19% for predicting no change", "least_change_taken_as_resolved": "7%"}, "dielectric constant κ": {"bar": "missed, with an error in a change of 37% (45% among films), against a bar of 15% and 90% for predicting no change", "least_change_taken_as_resolved": "57%"}, "mean bond length": {"bar": "missed, with an error in a change of 2.7% among films, against a bar of 2% and 22% for predicting no change", "least_change_taken_as_resolved": "4%"}, "mean coordination number": {"bar": "missed, with an error in a change of 13% (15% among films), against a bar of 10% and 69% for predicting no change", "least_change_taken_as_resolved": "17%"}}}, "atoms_in_the_cell": {"In": 22, "O": 61, "Sn": 14}, "density_g_per_cm3": 6.876, "youngs_modulus_gpa": 121.398, "mean_coordination": 5.778, "mean_bond_length_angstrom": 2.126, "formation_energy_ev_per_atom": -1.798, "bulk_modulus_gpa": 121.083, "shear_modulus_gpa": 45.539, "failures": [], "structure_from_the_learned_potential": {"cubic_cell_side_angstrom": 10.785, "positions_angstrom": {"In": [[10.678, 3.124, 0.481], [6.275, 5.891, 7.601], [2.777, 1.11, 9.593], [5.522, 9.653, 7.883], [1.03, 4.724, 3.26], [8.366, 4.557, 9.367], [2.941, 1.92, 1.903], [5.225, 7.062, 10.158], [8.209, 7.92, 9.922], [6.012, 2.492, 0.641], [3.361, 4.708, 6.999], [7.856, 0.165, 2.603], [9.947, 8.012, 2.985], [8.262, 0.751, 5.957], [8.165, 0.945, 9.735], [5.211, 10.674, 4.491], [4.939, 9.879, 1.004], [0.161, 1.801, 3.921], [3.311, 4.305, 10.228], [7.861, 8.364, 6.058], [6.846, 7.633, 2.577], [0.7, 7.317, 5.856]], "O": [[4.63, 1.42, 6.065], [1.907, 2.541, 0.125], [1.032, 8.836, 7.383], [0.273, 5.347, 7.13], [6.862, 2.942, 9.478], [6.677, 1.237, 4.067], [10.184, 3.159, 5.724], [5.331, 4.121, 6.721], [3.384, 10.672, 7.914], [7.06, 8.242, 8.17], [9.401, 9.852, 6.448], [0.446, 8.182, 1.186], [4.276, 3.599, 1.224], [3.599, 9.308, 4.886], [4.011, 2.664, 8.825], [1.372, 10.213, 9.778], [9.586, 6.435, 9.576], [1.939, 7.264, 9.661], [10.171, 3.581, 2.57], [2.702, 6.324, 5.792], [1.142, 1.252, 7.783], [10.378, 3.741, 9.163], [2.526, 5.97, 2.737], [6.351, 0.598, 8.565], [2.004, 4.416, 8.612], [6.134, 6.971, 5.861], [9.183, 9.615, 1.715], [10.628, 5.913, 4.377], [7.912, 4.623, 4.367], [9.955, 1.184, 0.158], [8.81, 6.561, 2.031], [4.405, 5.664, 8.742], [6.398, 5.651, 1.859], [4.32, 8.987, 9.836], [6.951, 6.064, 9.647], [4.883, 7.098, 3.461], [8.155, 8.482, 3.977], [7.007, 0.659, 0.696], [9.277, 1.221, 7.977], [7.177, 2.456, 6.307], [1.097, 0.265, 2.132], [3.895, 6.152, 0.641], [0.902, 8.475, 4.065], [3.091, 8.83, 1.741], [9.243, 0.775, 4.072], [4.678, 4.042, 4.061], [9.402, 7.062, 6.265], [2.197, 3.096, 6.276], [6.973, 3.099, 2.432], [1.515, 0.409, 4.943], [3.721, 0.443, 3.095], [8.066, 4.825, 7.331], [6.531, 10.024, 6.015], [9.463, 9.666, 9.661], [6.55, 8.321, 0.484], [1.207, 5.254, 0.376], [4.217, 0.959, 0.389], [6.068, 9.685, 2.751], [4.108, 8.147, 7.332], [8.712, 3.899, 0.471], [1.862, 2.871, 3.379]], "Sn": [[2.237, 9.843, 3.399], [2.126, 7.127, 1.04], [8.25, 4.66, 2.264], [4.531, 5.308, 2.528], [2.644, 8.823, 8.602], [0.494, 3.213, 7.424], [6.402, 3.19, 4.526], [10.533, 10.37, 8.002], [9.317, 5.095, 5.798], [2.702, 1.122, 6.344], [10.764, 10.15, 0.603], [4.276, 7.488, 5.345], [5.729, 2.366, 7.756], [0.578, 5.755, 9.225]]}}, "structure_relaxed_by_dft": {"cubic_cell_side_angstrom": 10.764, "positions_angstrom": {"In": [[10.66, 3.12, 0.488], [6.264, 5.874, 7.582], [2.772, 1.103, 9.576], [5.513, 9.63, 7.871], [1.023, 4.727, 3.245], [8.349, 4.549, 9.359], [2.941, 1.924, 1.9], [5.214, 7.051, 10.132], [8.197, 7.9, 9.927], [6.004, 2.497, 0.638], [3.345, 4.693, 6.977], [7.843, 0.18, 2.585], [9.925, 7.97, 2.972], [8.25, 0.75, 5.93], [8.155, 0.948, 9.707], [5.203, 10.646, 4.483], [4.943, 9.869, 0.998], [0.157, 1.807, 3.908], [3.319, 4.291, 10.201], [7.847, 8.339, 6.054], [6.826, 7.623, 2.569], [0.694, 7.307, 5.84]], "O": [[4.628, 1.425, 6.049], [1.906, 2.539, 0.122], [1.03, 8.816, 7.367], [0.286, 5.323, 7.105], [6.836, 2.948, 9.455], [6.668, 1.24, 4.067], [10.154, 3.141, 5.706], [5.32, 4.116, 6.694], [3.387, 10.645, 7.886], [7.054, 8.225, 8.165], [9.388, 9.829, 6.428], [0.453, 8.175, 1.186], [4.265, 3.599, 1.234], [3.581, 9.289, 4.885], [4.001, 2.65, 8.795], [1.377, 10.184, 9.765], [9.574, 6.422, 9.563], [1.935, 7.246, 9.639], [10.138, 3.577, 2.573], [2.681, 6.305, 5.771], [1.147, 1.24, 7.77], [10.353, 3.728, 9.152], [2.517, 5.979, 2.739], [6.36, 0.595, 8.536], [1.999, 4.389, 8.599], [6.121, 6.952, 5.842], [9.153, 9.581, 1.703], [10.583, 5.916, 4.348], [7.89, 4.619, 4.361], [9.929, 1.184, 0.17], [8.79, 6.546, 1.974], [4.394, 5.635, 8.73], [6.377, 5.64, 1.847], [4.31, 8.976, 9.814], [6.936, 6.047, 9.633], [4.871, 7.091, 3.458], [8.147, 8.419, 3.978], [6.99, 0.66, 0.687], [9.284, 1.236, 7.957], [7.179, 2.459, 6.3], [1.093, 0.273, 2.126], [3.886, 6.144, 0.637], [0.9, 8.456, 4.053], [3.093, 8.822, 1.736], [9.233, 0.76, 4.049], [4.659, 4.057, 4.067], [9.389, 7.046, 6.285], [2.182, 3.086, 6.254], [6.94, 3.095, 2.436], [1.5, 0.407, 4.935], [3.714, 0.455, 3.101], [8.054, 4.81, 7.321], [6.516, 9.994, 6.003], [9.451, 9.644, 9.632], [6.532, 8.312, 0.488], [1.186, 5.247, 0.393], [4.214, 0.965, 0.39], [6.065, 9.672, 2.752], [4.098, 8.109, 7.323], [8.672, 3.857, 0.477], [1.859, 2.878, 3.368]], "Sn": [[2.229, 9.826, 3.39], [2.126, 7.118, 1.039], [8.225, 4.652, 2.258], [4.514, 5.307, 2.524], [2.64, 8.807, 8.584], [0.48, 3.187, 7.412], [6.378, 3.19, 4.53], [10.514, 10.346, 7.98], [9.299, 5.084, 5.788], [2.701, 1.122, 6.322], [10.74, 10.13, 0.604], [4.258, 7.47, 5.337], [5.724, 2.362, 7.736], [0.582, 5.734, 9.206]]}}, "run_times": ["melt and quench on the learned potential PET-MAD-S 1.6 (with VASP's single points, to correct its pressure), 6 runs (97 to 100 atoms): 2,542 to 9,800 s each on 16 vCPUs (AMD EPYC, Intel Xeon).", "r²SCAN+rVV10 relaxation in VASP, 6 runs (97 to 100 atoms): 410 to 1,979 s each on 16 vCPUs (AMD EPYC, Intel Xeon).", "r²SCAN response to a field in VASP, 4 runs (97 to 100 atoms): 1,586 to 3,562 s each on 16 vCPUs (AMD EPYC, Intel Xeon).", "r²SCAN+rVV10 force constants in VASP, 4 runs (97 to 100 atoms): 699 to 1,330 s each on 16 vCPUs (AMD EPYC, Intel Xeon).", "r²SCAN+rVV10 elastic constants in VASP, 6 runs (97 to 100 atoms): 1,182 to 2,134 s each on 16 vCPUs (AMD EPYC, Intel Xeon).", "HSE06 levels in VASP, 4 runs (97 to 100 atoms): 287 to 420 s each on 16 vCPUs (AMD EPYC).", "r²SCAN optical spectrum in VASP, 4 runs (97 to 100 atoms): 1,245 to 1,935 s each on 16 vCPUs (AMD EPYC, Intel Xeon)."]}